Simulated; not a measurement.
{"formula": "ScWN3", "space_group": "R3c", "property": "self-trapping of a carrier as a small polaron", "of": {"carrier": "electron"}, "method": {"name": "r²SCAN supercell at one k-point, searched from several distortions in PBEsol, with the carrier's self-interaction avoided by taking its energy from an orbital of the distorted, neutral cell and its forces from a run with a twentieth of it", "program": "VASP 6.6.1, with our DFT code for the permittivities", "known_error": "In 34 cases in oxides and halides, of which only three were free holes, it agreed with measurement on whether a carrier traps itself."}, "notes": ["A starting distortion around a single atom was calculated for W and Sc, and for no other element.", "The values leave out spin–orbit coupling.", "The remaining notes are on the crystal's structure and ground state.", "The gap in r²SCAN is typically 20 to 30% too narrow, by our tests.", "With spin–orbit coupling a gap in r²SCAN is usually too narrow, so it needn't be nearer the real one than the gap without."], "structure": {"cell": {"a": 5.318, "c": 14.16}, "sites": [["Sc", "6a", 0, 0, 0], ["W", "6a", 0, 0, 0.2207], ["N", "18b", 0.0545, 0.3402, 0.2782]], "relaxed_in": "r²SCAN", "starting_structure": "a calculated one from the Alexandria database"}, "values": {"trapping_energy_eV": 0.0}, "ground_state": {"method": "r²SCAN", "program": "our DFT code", "energy_above_hull_meV_per_atom": 49, "magnetic_order": "none"}, "notes_on_the_results": {"notes": ["The supercell has 80 atoms, and its images lie 10.6 Å apart. In that cell, at one mean-value k-point, away from Γ, VASP relaxed three starting distortions with PBEsol, in which none bound the electron, and then the likeliest of them with r²SCAN. In r²SCAN, at that k-point, the undistorted cell's lowest empty orbital is 68% on W, 21% on Sc and 11% on N, counting only what lies within spheres about the atoms, which would miss much of it if it is s-like.", "No self-trapped electron was found. From the likeliest starting structure it spread too far to count as localised in both functionals, even when the forces that it exerts on the atoms were artificially increased. So the trapping energy is given as 0. A large polaron, wider than the cell, isn't ruled out."]}, "run_times": {"this_property": ["Our DFT code, r²SCAN single point (10 atoms, 108 k-points): 9 s on 4 vCPUs (AMD EPYC).", "Our DFT code, r²SCAN DFPT Γ-point phonons, permittivity and Born charges with their ground state (10 atoms, 5×5×5 k-mesh, further k-points of its own for the field's response): 23 s on 16 vCPUs (AMD EPYC).", "pydefect, finite-size charge corrections: 3 s on 4 vCPUs (Intel Xeon)."]}}